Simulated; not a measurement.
{"material": "amorphous SiO₂/largely crystalline HfO₂ with an oxide layer of 50% P and 50% Yb, at 3.6×10¹⁴ cations/cm²", "family": "thinner and thicker dipole layers between amorphous silica and largely crystalline hafnia", "design": {"dopant": "P", "codopant": "Yb", "share": 50, "cations": 4}, "added_cations_1e14_per_cm2": {"P": 1.81, "Yb": 1.81}, "method": "Learned potentials made this structure. NEP89 quenched the two films, and PET-MAD relaxed them, and then, with every mass set to 25 u, melted the middle of the stack at 5000 K, held it at 3200 K for 4.5 ps, cooled it to 1400 K in 9 ps and then to 100 K, and relaxed it. r²SCAN in VASP at 420 eV (PAW, Γ point, dipole correction) then relaxed it for up to 12 steps, towards 0.12 eV/Å. Atoms tagged 0 stayed where the potentials put them, and those tagged 2 moved as one body. A threshold shift is the vacuum step of a blank, which is the same stack with a layer of HfO₂, less this stack's. The learned potential is poor for open 4f shells, so it melted Lu in place of Yb, and only the DFT relaxation tells the two apart. There Yb is trivalent, with its 4f electrons held in the core, so their levels are left out of the gap. In trials with P alone, at eight cations a cell, no chain of bonds joined the silica to the hafnia in 3 of 16 cells. The shift of such a cell is that of two separate faces with the oxide between them, and not of a bonded gate stack. Our DFT code has no PAW file of Eu, Gd or Yb with 4f in the core, so VASP calculated these cells. The undoped ones are our DFT code's. The blank's layer has as many cations as this one. What HSE06 adds to the blank is taken from a blank with eight. No cell was tested for whether bonds still join the silica to the hafnia.", "check_against_measurements": "At this dose the method failed its check. With La, Al and Y, mean shifts from the blank were 0.165 V off, where predicting no shift gives 0.166, though the three came out in the measured order. From the stack with no layer, which wasn't the check's zero, they were 0.05 V off. The measured values were interpolated or scaled from other doses, and the other elements and quantities are unchecked at this one. No measured shift was compared for P. No measured shift was compared for Yb.", "limits": "There is no silicon channel, gate metal or fixed charge, and the layer was put at the interface by hand. The potentials have no explicit long-range electrostatics. PET-MAD's energies favour large dipoles more than r²SCAN's do, so it probably exaggerates differences between layers. The slab's free faces can set its gap. The melt's height is fixed by an assumed volume for each oxide, which the added thickness mostly repeats.", "note": "This is one small glass. Its step scatters from glass to glass by 0.6 to 1.2 V, depending on the layer, so only the mean of many is a prediction. A state's shares are of its weight inside VASP's PAW spheres, and another division would give other shares.", "zero_of_the_shifts": "The blank only adds HfO₂ to HfO₂, which should shift nothing, yet its vacuum step lies 0.21 ± 0.05 V from that of the stack with no layer, for an unknown cause. So the zero of these shifts is unsure by about that much, and those from the blank were mostly more negative than the measured ones. This layer's mean shift is negative from the blank and positive from the stack with no layer, so the calculation doesn't show which way it moves a threshold.", "threshold_shift_of_all_cells_V": {"mean": -0.205, "standard_error": 0.078, "cells": 126, "mean_from_the_stack_with_no_layer": 0.014}, "r2SCAN": {"vacuum_step_hafnia_less_silica_eV": -1.257, "slab_gap_eV": 4.187, "highest_filled_state_shares": {"O": 0.92, "Si": 0.0, "Hf": 0.07, "Yb": 0.0, "P": 0.0}, "lowest_empty_state_shares": {"O": 0.14, "Si": 0.0, "Hf": 0.86, "Yb": 0.0, "P": 0.0}, "threshold_shift_V": -0.618, "largest_force_left_eV_per_angstrom": 0.109, "dopants": {"P": {"effective_coordination_number": 3.97, "oxygen_bond_angstrom": 1.54, "share_of_its_oxygens_on_Si": 0.12, "share_of_its_oxygens_on_Hf": 0.62}, "Yb": {"effective_coordination_number": 4.55, "oxygen_bond_angstrom": 2.185, "share_of_its_oxygens_on_Si": 0.18, "share_of_its_oxygens_on_Hf": 0.64}}, "Si_O_Si_bridges": 45, "oxygens_on_one_Si": 6, "O_O_bonds": 0}, "structure_from_the_learned_potentials": {"cell_angstrom": [10.5, 10.5, 28.0], "elements": "O Si Si Si O O O Si O O O Si Si O Si O Si Si Si O Si O O Si O O O Si Si O O O O O Si O O Si O O Si O O O O Si O O Si O O O O Si O Si O O O Si Si O O Si O O O O O O O O Hf O O Hf O O O O Hf O O Hf Hf O Hf O O O Hf O Hf O O O O O Hf O Hf O O O Hf O O Hf O O Hf Hf O O Hf O O O O Hf Hf O O O O Hf O Hf O O Hf O O O Hf O O O Hf O Hf O O Hf O O O O O Yb O Yb O P P O", "tags": "111000111110010001101110010110011100010110000011001010110000011100100001212122111212211222111112212121112212111121222211221111222212112222221121111111111111", "positions_angstrom": [[3.026, 5.144, 11.594], [4.242, 4.072, 11.224], [6.537, 7.218, 9.091], [1.159, 3.825, 5.867], [6.919, 7.622, 5.883], [6.469, 1.469, 6.104], [10.308, 4.228, 9.854], [9.163, 3.565, 10.76], [10.221, 0.389, 13.158], [9.29, 1.005, 16.041], [4.103, 10.272, 11.084], [8.874, 3.632, 6.192], [10.361, 4.846, 8.368], [2.917, 6.721, 17.756], [3.841, 4.795, 5.671], [1.033, 4.197, 7.454], [7.846, 0.888, 6.782], [7.485, 1.284, 9.874], [4.831, 1.184, 11.395], [4.77, 3.497, 5.272], [7.016, 5.415, 11.431], [8.158, 0.626, 11.239], [3.341, 7.718, 10.106], [8.081, 8.376, 6.766], [1.217, 0.791, 8.104], [8.48, 4.691, 11.732], [1.856, 8.238, 7.284], [3.33, 6.775, 11.48], [0.683, 10.366, 9.315], [8.982, 2.022, 6.486], [10.392, 9.069, 8.736], [3.857, 2.51, 11.468], [6.136, 8.252, 10.329], [7.047, 5.865, 9.858], [2.26, 1.358, 7.001], [3.602, 4.779, 7.27], [3.718, 9.927, 8.494], [9.678, 0.988, 11.784], [2.317, 4.683, 5.078], [8.101, 2.803, 9.849], [4.866, 1.171, 14.379], [7.567, 8.204, 8.326], [1.594, 2.268, 5.852], [10.159, 4.002, 5.241], [4.715, 6.122, 5.349], [6.066, 3.047, 6.155], [4.899, 6.626, 11.782], [5.91, 1.381, 10.196], [0.318, 7.854, 7.76], [0.245, 6.421, 8.534], [1.802, 9.745, 10.268], [8.157, 9.908, 6.225], [1.609, 3.826, 14.227], [4.162, 3.597, 8.212], [9.829, 2.663, 11.956], [6.005, 7.802, 11.919], [7.372, 3.883, 5.631], [3.384, 2.216, 7.813], [7.768, 0.681, 8.367], [3.17, 9.232, 7.118], [5.41, 7.195, 6.359], [4.216, 4.223, 9.64], [5.814, 4.32, 11.719], [3.327, 9.363, 9.997], [5.585, 6.609, 7.874], [2.811, 0.039, 6.225], [5.452, 1.121, 12.862], [9.612, 7.793, 6.639], [8.996, 4.578, 7.515], [4.389, 8.449, 6.427], [5.712, 3.369, 7.727], [5.485, 8.796, 13.024], [4.188, 0.004, 22.493], [1.498, 8.666, 19.286], [5.66, 0.006, 21.108], [4.275, 7.172, 19.022], [2.895, 8.762, 22.865], [8.18, 7.004, 20.914], [10.41, 0.814, 10.344], [6.731, 8.697, 19.352], [2.463, 10.438, 18.575], [8.183, 3.505, 20.915], [0.544, 3.536, 17.713], [4.188, 3.505, 22.496], [6.772, 5.258, 21.399], [6.167, 1.472, 15.249], [2.359, 3.6, 18.517], [5.655, 7.006, 21.106], [0.089, 1.755, 22.916], [0.088, 8.756, 22.918], [5.755, 10.494, 18.644], [9.355, 8.364, 18.343], [9.583, 3.526, 18.958], [7.356, 0.126, 17.52], [1.505, 5.258, 19.346], [2.934, 0.006, 20.907], [5.336, 8.754, 22.921], [4.261, 6.958, 15.054], [9.44, 3.505, 22.496], [4.096, 0.811, 17.827], [1.521, 5.26, 21.394], [1.932, 1.77, 19.272], [9.62, 1.515, 19.078], [9.473, 5.771, 18.69], [1.525, 1.757, 21.392], [0.404, 7.008, 21.103], [2.635, 7.668, 12.593], [6.775, 1.755, 21.401], [4.238, 4.513, 18.577], [8.05, 3.251, 17.78], [0.322, 0.09, 15.134], [7.811, 7.05, 18.763], [5.66, 3.506, 21.109], [6.944, 5.226, 19.374], [1.524, 8.758, 21.391], [0.409, 0.007, 21.102], [0.086, 5.257, 22.918], [5.333, 5.256, 22.922], [5.815, 6.79, 17.766], [7.713, 2.467, 15.941], [9.438, 7.006, 22.495], [8.186, 10.499, 20.915], [6.25, 1.819, 19.336], [1.69, 1.607, 15.333], [2.89, 3.655, 16.396], [9.316, 10.474, 17.944], [2.932, 3.508, 20.912], [9.442, 0.003, 22.495], [8.146, 5.258, 22.869], [8.149, 1.758, 22.87], [0.678, 6.988, 18.426], [2.892, 5.261, 22.865], [4.136, 9.097, 18.901], [5.977, 3.869, 16.549], [6.773, 8.756, 21.399], [2.928, 7.015, 20.909], [0.407, 3.508, 21.103], [2.896, 1.758, 22.864], [4.185, 7.007, 22.494], [5.336, 1.755, 22.921], [3.737, 8.474, 14.073], [4.001, 10.369, 14.75], [8.146, 8.755, 22.872], [6.071, 3.657, 18.515], [0.595, 6.997, 16.441], [1.56, 8.677, 14.784], [3.816, 2.514, 14.416], [0.036, 6.599, 14.089], [7.237, 6.783, 12.306], [4.451, 5.482, 16.457], [9.74, 8.773, 15.254], [10.15, 4.512, 13.692], [0.869, 10.314, 17.212], [0.343, 7.703, 15.097], [2.458, 2.9, 15.093], [8.695, 3.635, 14.765]]}, "structure_after_r2SCAN": {"cell_angstrom": [10.5, 10.5, 28.0], "elements": "O Si Si Si O O O Si O O O Si Si O Si O Si Si Si O Si O O Si O O O Si Si O O O O O Si O O Si O O Si O O O O Si O O Si O O O O Si O Si O O O Si Si O O Si O O O O O O O O Hf O O Hf O O O O Hf O O Hf Hf O Hf O O O Hf O Hf O O O O O Hf O Hf O O O Hf O O Hf O O Hf Hf O O Hf O O O O Hf Hf O O O O Hf O Hf O O Hf O O O Hf O O O Hf O Hf O O Hf O O O O O Yb O Yb O P P O", "tags": "111000111110010001101110010110011100010110000011001010110000011100100001212122111212211222111112212121112212111121222211221111222212112222221121111111111111", "positions_angstrom": [[2.952, 5.11, 11.547], [4.187, 4.047, 11.213], [6.529, 7.219, 9.097], [1.159, 3.825, 5.867], [6.919, 7.622, 5.883], [6.469, 1.469, 6.104], [10.266, 4.226, 9.854], [9.107, 3.561, 10.746], [10.121, 0.361, 13.15], [9.09, 0.916, 16.015], [4.077, 10.239, 11.081], [8.874, 3.632, 6.192], [10.361, 4.846, 8.368], [2.747, 6.587, 17.683], [3.841, 4.795, 5.671], [1.033, 4.197, 7.454], [7.846, 0.888, 6.782], [7.432, 1.283, 9.858], [4.772, 1.167, 11.381], [4.77, 3.497, 5.272], [6.948, 5.395, 11.44], [8.1, 0.611, 11.213], [3.286, 7.699, 10.049], [8.081, 8.376, 6.766], [1.217, 0.791, 8.104], [8.422, 4.677, 11.732], [1.856, 8.238, 7.284], [3.25, 6.739, 11.412], [0.665, 10.375, 9.314], [8.982, 2.022, 6.486], [10.392, 9.069, 8.736], [3.784, 2.484, 11.413], [6.11, 8.238, 10.339], [7.023, 5.859, 9.87], [2.26, 1.358, 7.001], [3.602, 4.779, 7.27], [3.718, 9.927, 8.494], [9.614, 0.966, 11.77], [2.317, 4.683, 5.078], [8.04, 2.807, 9.838], [4.702, 1.12, 14.354], [7.567, 8.204, 8.326], [1.594, 2.268, 5.852], [10.159, 4.002, 5.241], [4.715, 6.122, 5.349], [6.066, 3.047, 6.155], [4.821, 6.593, 11.71], [5.858, 1.369, 10.186], [0.318, 7.854, 7.76], [0.245, 6.421, 8.534], [1.787, 9.762, 10.262], [8.157, 9.908, 6.225], [1.444, 3.753, 14.186], [4.162, 3.597, 8.212], [9.752, 2.644, 11.943], [5.912, 7.773, 11.924], [7.372, 3.883, 5.631], [3.384, 2.216, 7.813], [7.768, 0.681, 8.367], [3.17, 9.232, 7.118], [5.41, 7.195, 6.359], [4.233, 4.228, 9.633], [5.755, 4.292, 11.74], [3.301, 9.347, 9.984], [5.585, 6.609, 7.874], [2.811, 0.039, 6.225], [5.362, 1.13, 12.863], [9.612, 7.793, 6.639], [8.996, 4.578, 7.515], [4.389, 8.449, 6.427], [5.712, 3.369, 7.727], [5.329, 8.735, 13.023], [3.974, -0.115, 22.391], [1.304, 8.545, 19.201], [5.447, -0.114, 21.006], [4.083, 7.058, 18.957], [2.682, 8.642, 22.763], [7.967, 6.884, 20.812], [10.366, 0.806, 10.338], [6.514, 8.558, 19.271], [2.281, 10.323, 18.516], [7.97, 3.385, 20.813], [0.36, 3.416, 17.654], [3.974, 3.385, 22.394], [6.559, 5.138, 21.298], [5.97, 1.377, 15.286], [2.172, 3.494, 18.456], [5.442, 6.886, 21.004], [-0.125, 1.635, 22.814], [-0.125, 8.636, 22.816], [5.554, 10.361, 18.576], [9.168, 8.25, 18.313], [9.398, 3.416, 18.891], [7.18, -0.031, 17.498], [1.302, 5.149, 19.264], [2.721, -0.114, 20.805], [5.122, 8.634, 22.819], [4.076, 6.895, 14.989], [9.226, 3.385, 22.394], [3.902, 0.659, 17.734], [1.308, 5.14, 21.292], [1.75, 1.655, 19.189], [9.423, 1.42, 19.036], [9.268, 5.66, 18.605], [1.312, 1.637, 21.291], [0.19, 6.888, 21.001], [2.529, 7.625, 12.514], [6.562, 1.635, 21.299], [4.057, 4.379, 18.499], [7.863, 3.135, 17.715], [0.139, 0.036, 15.136], [7.613, 6.931, 18.676], [5.446, 3.386, 21.007], [6.738, 5.117, 19.287], [1.311, 8.638, 21.29], [0.196, -0.113, 21.0], [-0.127, 5.137, 22.817], [5.12, 5.137, 22.82], [5.602, 6.673, 17.692], [7.536, 2.396, 15.884], [9.224, 6.886, 22.394], [7.972, 10.379, 20.813], [6.031, 1.695, 19.243], [1.508, 1.538, 15.292], [2.712, 3.565, 16.348], [9.119, 10.37, 17.918], [2.719, 3.388, 20.81], [9.229, -0.117, 22.393], [7.933, 5.138, 22.767], [7.935, 1.638, 22.768], [0.468, 6.882, 18.365], [2.679, 5.142, 22.763], [3.936, 8.976, 18.86], [5.819, 3.795, 16.476], [6.56, 8.636, 21.297], [2.715, 6.895, 20.808], [0.194, 3.388, 21.001], [2.683, 1.638, 22.762], [3.971, 6.888, 22.392], [5.123, 1.635, 22.82], [3.549, 8.424, 14.032], [3.802, 10.326, 14.654], [7.933, 8.635, 22.77], [5.887, 3.54, 18.437], [0.394, 6.931, 16.39], [1.406, 8.597, 14.756], [3.638, 2.454, 14.368], [-0.119, 6.548, 14.036], [7.134, 6.751, 12.34], [4.287, 5.398, 16.384], [9.576, 8.711, 15.193], [9.992, 4.454, 13.669], [0.663, 10.225, 17.171], [0.176, 7.645, 15.05], [2.282, 2.82, 15.048], [8.525, 3.549, 14.7]]}, "run_times": ["melt and quench of 2 cells with the learned potential PET-MAD, 64 runs (156 atoms): 1,892 to 5,159 s each on 4 vCPUs (AMD EPYC, Intel Xeon).", "r²SCAN relaxation in VASP, 128 runs (156 atoms): 728 to 9,802 s each on 16 vCPUs (AMD EPYC, Intel Xeon).", "HSE06 single point in VASP, 4 runs (156 atoms): 1,035 to 1,265 s each on 16 vCPUs (AMD EPYC, Intel Xeon)."]}